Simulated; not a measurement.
{"formula": "AlF3", "space_group": "P4/nmm", "property": "point defect", "of": {"defect": "Ga on Al's site", "site": ["Al", "2c", 0.25, 0.25, 0.0907]}, "method": {"name": "r²SCAN supercell at one k-point, searched from several starting structures in PBEsol, corrected for its size, and set against HSE06's band edges", "program": "VASP 6.6.1, with our DFT code for the band edges and the permittivity, and pydefect 0.10.1 for the correction", "known_error": "This sort of defect wasn't checked systematically, but donors' levels deeper than 0.1 eV were 0.4 eV from measured ones on average, and anion vacancies' 0.6 eV; formation energies were 0.5 eV off for Schottky and Frenkel pairs, nearly all in halides, and a like calculation of neutral oxygen vacancies was 0.8 eV off."}, "notes": ["An electron that might trap itself beside it wasn't sought. Only the nearest neighbours are listed, so longer bonds may be left out.", "The remaining notes are on the crystal's structure and ground state.", "A real form can lie above another if it is made at high pressure or temperature. DFT can also misrank two forms, as r²SCAN puts rutile above anatase, and hcp Co above bcc.", "The gap of a halide in r²SCAN is typically 25 to 35% too narrow, by our tests."], "caution": "Some of these results are doubtful; see the notes after them.", "structure": {"origin_choice": 2, "cell": {"a": 10.2, "c": 7.188}, "sites": [["Al", "2c", 0.25, 0.25, 0.0907], ["Al", "2c", 0.25, 0.25, 0.5876], ["Al", "4d", 0, 0, 0], ["Al", "8i", 0.25, 0.5864, 0.6715], ["F", "2c", 0.25, 0.25, 0.3378], ["F", "2c", 0.25, 0.25, 0.8412], ["F", "4f", 0.75, 0.25, 0.2448], ["F", "8h", 0.1267, 0.8733, 0.5], ["F", "8i", 0.25, 0.0764, 0.5887], ["F", "8j", 0.1212, 0.1212, 0.0909], ["F", "16k", 0.0516, 0.6225, 0.1629]], "relaxed_in": "r²SCAN", "starting_structure": "a measured one from the Crystallography Open Database"}, "values": {"stable_charges": null, "transition_levels": null, "formation_energy_with_fermi_level_at_valence_band_top_eV": null, "formation_energy_with_fermi_level_in_mid_gap_eV": null}, "ground_state": {"method": "r²SCAN", "program": "our DFT code", "energy_above_hull_meV_per_atom": 23, "magnetic_order": "none"}, "notes_on_the_results": {"notes": ["Charges from +2 to −2 were calculated, in a supercell of 128 atoms whose images lie 12.5 Å apart. There, at one mean-value k-point, away from Γ, VASP relaxed 18 defect structures with PBEsol, and then, with r²SCAN, the best at each charge that the defect held. A relaxation stops, often at its first step in the second functional, once it is predicted to gain under 4 meV more in the first or 8 meV in the second, and that gain is counted. One that runs out of steps may have up to 50 meV left. The size correction (after Kumagai and Oba) uses a static permittivity of 4.4 to 4.8 by axis. Of three sites it is on the one that is lowest at a charge of 0, by 0.33 and 0.50 eV in PBEsol. Its other charges were started only there, and on another site its levels may differ. Of the four sites that Al has, only three were calculated.", "The band edges are HSE06's, by our DFT code, 10.0 eV apart. Aligned by the mean electrostatic potential, HSE06's valence-band top lies 1.17 eV below r²SCAN's, and its conduction-band bottom 0.25 eV above r²SCAN's, whose gap is 8.61 eV with the supercell's settings. Unless it is said below, a deep level stays put while those edges move, so its depth changes by that edge's shift.", "The defect's levels aren't settled, since at a charge of +2 a run didn't finish or didn't settle.", "The study goes on without counting those runs of the defect, so none of the numbers below is settled. That leaves no calculated state at a charge of +2, though one there may be stable. It may lie far lower, so any formation energy below may be far too high, and any charge beyond those that were calculated is a guess. As the Fermi level rises through the gap, the defect's charge goes from +1 to 0, then −2. (+1/0) lies 1.79 eV above the valence-band top and 8.24 eV below the conduction-band bottom: its hole traps itself on a single F (one with 1 Al and 1 Ga neighbours). That comes from the closed shell's own orbital, counted from the band edge, which avoids the self-interaction that spreads such a carrier. This level moves with that edge, so HSE06's shift is no part of its depth. This study doesn't try the perfect crystal, which may trap a hole as deeply by itself. (0/−2) lies 8.69 eV above the valence-band top and 1.33 eV below the conduction-band bottom. It takes more than one electron at once (negative U), and there the charge −1 lies 0.13 eV higher.", "At a charge of 0, it has 6 F at 1.84 to 1.93 Å, where Al had 6 F at 1.78 to 1.86 Å. At a charge of −2, it has 6 F at 2.12 to 2.41 Å, where Al had 6 F at 1.78 to 1.86 Å, and lies 0.4 Å off the site, and 3 F atoms have moved 0.9 Å off their sites. At a charge of +1 the defect has the trapped hole. 93% of its orbital is on one F. The F's bond to Al, of 1.85 Å, lengthens by 0.28 Å, and its bond to Ga, of 1.93 Å, lengthens by 0.35 Å.", "Formation energy, not settled: 0.12 eV with the Fermi level in mid-gap (−1.66 eV at the valence-band top and −2.54 eV at the conduction-band bottom), under the conditions of growth that favour the defect most, with chemical potentials, counted from the elements at 0 K, of 0.00 eV for Ga and −3.78 eV for Al, in equilibrium with solid GaF₃ from the Materials Project. Where the energy is below zero, the defect would form until it had moved the Fermi level.", "At a charge of +1 the defect can capture an electron from the conduction-band bottom, which frees 8.24 eV. Its luminescence isn't settled, since its levels aren't, so these numbers are only for information. The atoms then move, by 5.4 amu^½ Å in mass-weighted distance, and give 2.52 eV to phonons, so the emission peaks at 5.73 eV. Of that relaxation, 0.56 eV is the correction for the cell's size, mostly for the ions' polarisation beyond it. The motion and its forces are only those within the cell. By the forces that set off that motion, the phonons' mean energy is 51 meV, and so the Huang–Rhys factor is 49. That makes the band 0.84 eV wide at half its height in the cold, and 0.97 eV at 300 K. The two states' parabolas cross 3.3 eV up, which is the classical barrier to capture without light. Any error in HSE06's gap passes into these energies.", "At a charge of +2 at least one starting structure didn't settle, or rearranged the whole cell, and is left out.", "The remaining notes are on the crystal's structure and ground state.", "The crystal lies 23 meV per atom above another structure of this formula, a measured one (COD 1000467) in space group R-3c."]}, "run_times": {"this_property": ["Our DFT code, r²SCAN single point (64 atoms, 16 k-points): 34 s on 4 vCPUs (AMD EPYC).", "Our DFT code, HSE06 single point (64 atoms, 8 k-points): 1.8 min on 32 vCPUs (AMD EPYC).", "Our DFT code, r²SCAN single point with band energies (64 atoms, 36 k-points, bands at 4 k-points): 17 s on 16 vCPUs (AMD EPYC).", "Our DFT code, r²SCAN DFPT Γ-point phonons, permittivity and Born charges with their ground state (64 atoms, 16 k-points, further k-points of its own for the field's response): 3.8 min on 16 vCPUs (AMD EPYC).", "pydefect, finite-size charge corrections, 18 runs: 2 to 3 s each on 4 vCPUs (AMD EPYC), summing to 48 s.", "Its runs, timed or not, include those on the perfect crystal, and any on an element, but not those behind its hull of competing phases."]}}